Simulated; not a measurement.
{"formula": "Sr(OH)2", "space_group": "Pnma", "property": "quasiparticle band gap", "method": {"name": "G₀W₀ from r²SCAN, without phonons or spin–orbit coupling, but for the values that name the coupling", "program": "our DFT code", "known_error": "In our tests on 11 crystals to which it gave over 7 eV, G₀W₀ from r²SCAN missed the measured band gap by 0.45 eV on average and by up to 0.9, and was too wide in all five oxides and too narrow in three of four fluorides."}, "notes": ["For the gap with spin–orbit coupling, each band edge is moved as the coupling moves it in r²SCAN.", "Excitons absorb light below this gap: by some tens of meV in a covalent semiconductor, by up to several tenths of an eV in an oxide, and by 1 to 4 eV where molecular ions or separate groups, such as NO₂⁻ or VO₄³⁻, hold them.", "Our DFT code gives the quasiparticle levels, and our own scripts extrapolate them in plane waves and k-points and interpolate them onto a denser mesh of k-points.", "Coordinates of k are in the reciprocal axes of the conventional cell."], "values": {"band_gap_eV": 7.33, "gap_type": "indirect", "valence_top_at": "zone-boundary point k = (0, 0, 0.5)", "conduction_bottom_at": "Γ", "least_direct_gap_eV": 7.49, "least_direct_gap_at": "Γ", "numerical_error_eV": 0.1, "quasiparticle_weight_at_valence_top": 0.79, "quasiparticle_weight_at_conduction_bottom": 0.87, "gap_between_the_same_states_in_r²SCAN_eV": 4.78, "gap_between_the_same_states_with_bare_exchange_eV": 14.3, "band_gap_with_spin_orbit_eV": 7.33, "least_direct_gap_with_spin_orbit_eV": 7.48}, "structure": {"cell": {"a": 9.833, "b": 3.915, "c": 6.041}, "sites": [["Sr", "4c", 0.1602, 0.25, 0.102], ["O", "4c", 0.3737, 0.25, 0.8706], ["O", "4c", 0.3939, 0.25, 0.3473], ["H", "4c", 0.4093, 0.25, 0.1885], ["H", "4c", 0.4717, 0.25, 0.8718]], "relaxed_in": "r²SCAN", "starting_structure": "a calculated one from the Materials Project"}, "ground_state": {"method": "r²SCAN", "program": "our DFT code", "energy_above_hull_meV_per_atom": 0, "band_gap_eV": 4.78, "magnetic_order": "none"}, "notes_on_the_results": {"notes": ["On 32 k-points, with the screening and the empty bands cut off at 100 eV, G₀W₀'s gap is an unconverged 6.73 eV. Extrapolating the mesh, from 16 and 32 points, changes that by −0.02 eV. Extrapolating the basis, by runs with harder PAW files and cutoffs of up to 260 eV on a coarser mesh, and by a remainder that is fitted to higher cutoffs in small cells, changes it by +0.62 eV. The numerical error is about ±0.10 eV, mostly from the basis.", "Spin–orbit coupling changes r²SCAN's gap by under 0.02 eV.", "The remaining notes are on the crystal's structure and ground state.", "An estimate puts this formula's other structure higher. It rests on a stored DFT result in ABINIT's r²SCAN, shifted by a fit to the scale of our DFT code's r²SCAN. Only the shift depends on a structure that a learned potential relaxed."]}, "run_times": {"this_property": ["Our DFT code, G₀W₀@r²SCAN quasiparticle energies with their ground state, 4 runs (20 atoms): from 12 s (4 k-points, 576 bands, 100 eV screening cutoff) to 50 s (4 k-points, 1,167 bands, 165 eV screening cutoff) on 4 vCPUs (AMD EPYC), summing to 2.0 min.", "Our DFT code, G₀W₀@r²SCAN quasiparticle energies with their ground state, 2 runs (20 atoms): 24 s (32 k-points, 576 bands, 100 eV screening cutoff) and 57 s (4 k-points, 2,262 bands, 260 eV screening cutoff) on 16 vCPUs (AMD EPYC).", "Our DFT code, r²SCAN single point with band energies (20 atoms, 40 k-points, bands at 7 k-points): 7 s on 4 vCPUs (AMD EPYC).", "Our DFT code, r²SCAN+SOC single point with band energies (20 atoms, 40 k-points, with a search for the band edges over many further k-points): 10 s on 16 vCPUs (AMD EPYC).", "Together these used 33 vCPU-minutes."]}}